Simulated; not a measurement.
{"formula": "Ni3O4", "space_group": "Cmmm", "property": "infrared spectrum", "method": {"name": "PBEsol+U (U = 6.2 eV on Ni), from the harmonic vibrations at Γ and the Born charges", "program": "dft", "known_error": "In our tests of r²SCAN on 200 measured infrared and Raman lines of 41 crystals, half of the frequencies were within 1.6% and nine in ten within 7%, soft ones worst, but no intensity was compared with a measurement; none of those tests was in PBEsol+U."}, "notes": ["By symmetry, the optical modes are 2Ag + 2B1g + B2g + B3g, seen in Raman spectra alone; 3B1u + 4B2u + 4B3u, seen in infrared spectra alone; and Au, seen in neither.", "The lines are at their harmonic, transverse frequencies. Stability away from Γ wasn't calculated. Only some are described one by one, mostly the strongest. Intensities are areas, averaged over directions and for a mole of the formula as it's written. A relative one has the largest as 100. Brackets give the direction of the field that is absorbed. Only the main shares of the kinetic energy are given. A line with no motion named may still stretch bonds.", "The remaining notes are on the crystal's structure and ground state.", "In our tests on oxides of divalent Mn or Ni, the gap in r²SCAN with a U was mostly too narrow, by up to 1.8 eV.", "r²SCAN+U can choose the wrong magnetic order, or give one to a crystal that really has none."], "values": {"infrared_active_lines": 11, "strongest_line_cm-1": 547, "its_intensity_km_per_mol": 1207, "total_intensity_km_per_mol": 3017, "highest_polar_longitudinal_frequency_cm-1": 659, "lines": [{"frequency_cm-1": 174, "symmetry": "B3u (∥ a)", "relative_intensity": 0, "raman_active": false, "kinetic_energy": "Ni 91%"}, {"frequency_cm-1": 222, "symmetry": "B1u (∥ c)", "relative_intensity": 7, "raman_active": false, "kinetic_energy": "Ni 81%, O 19%"}, {"frequency_cm-1": 278, "symmetry": "B3u (∥ a)", "relative_intensity": 11, "raman_active": false, "kinetic_energy": "Ni 87%"}, {"frequency_cm-1": 337, "symmetry": "B2u (∥ b)", "relative_intensity": 24, "raman_active": false, "kinetic_energy": "Ni 85%"}, {"frequency_cm-1": 471, "symmetry": "B1u (∥ c)", "relative_intensity": 21, "raman_active": false, "kinetic_energy": "O 90%", "motion": "stretches Ni–O"}, {"frequency_cm-1": 473, "symmetry": "B3u (∥ a)", "relative_intensity": 33, "raman_active": false, "kinetic_energy": "O 89%", "motion": "stretches Ni–O"}, {"frequency_cm-1": 535, "symmetry": "B2u (∥ b)", "relative_intensity": 3, "raman_active": false, "kinetic_energy": "O 96%", "motion": "stretches Ni–O"}, {"frequency_cm-1": 547, "symmetry": "B1u (∥ c)", "relative_intensity": 100, "raman_active": false, "kinetic_energy": "O 64%, Ni 36%", "motion": "stretches Ni–O"}, {"frequency_cm-1": 608, "symmetry": "B2u (∥ b)", "relative_intensity": 40, "raman_active": false, "kinetic_energy": "O 58%, Ni 42%", "motion": "stretches Ni–O"}, {"frequency_cm-1": 632, "symmetry": "B3u (∥ a)", "relative_intensity": 10, "raman_active": false, "kinetic_energy": "O 62%, Ni 38%"}], "all_absorbing_lines_cm-1": [174, 222, 249, 278, 337, 471, 473, 535, 547, 608, 632], "their_relative_intensities": [1, 7, 0, 11, 24, 21, 33, 3, 100, 40, 10]}, "structure": {"cell": {"a": 5.942, "b": 8.202, "c": 2.847}, "sites": [["Ni", "2a", 0, 0, 0], ["Ni", "4f", 0.25, 0.25, 0.5], ["O", "4h", 0.2067, 0, 0.5], ["O", "4i", 0, 0.227, 0]], "relaxed_in": "r²SCAN+U (U = 2.4 eV on Ni)", "starting_structure": "a calculated one from the Materials Project"}, "ground_state": {"method": "r²SCAN+U", "program": "dft", "energy_above_hull_meV_per_atom": 10, "magnetic_order": "antiferromagnetic"}, "notes_on_the_results": {"notes": ["Perturbation theory here doesn't take r²SCAN+U with spin, so the crystal was relaxed again in PBEsol+U, with a U of 6.2 eV on Ni. These results are for that crystal, and the structure that is given is the one from which it began. The new cell is 0.3% larger, and its gap on the k-mesh is 1.22 eV.", "The Born charges, as means over directions and each element's atoms, are 2.16 for Ni and −1.62 for O."]}, "run_times": {"this_property": ["PBEsol+U single point, 2 runs (14 atoms, spin-polarised): 21 s (4×4×4 k-mesh) and 26 s (300 k-points) on 4 vCPUs.", "PBEsol+U relaxation (14 atoms, 4×4×4 k-mesh, spin-polarised, 4 steps): 54 s on 4 vCPUs (Intel Xeon).", "PBEsol+U single point with band energies (14 atoms, 300 k-points, bands at 73 k-points, spin-polarised): 41 s on 16 vCPUs (AMD EPYC).", "PBEsol+U single point with band energies (14 atoms, 300 k-points, bands at 9 k-points, spin-polarised): 73 s on 4 vCPUs (AMD EPYC).", "PBEsol+U DFPT Γ-point phonons, permittivity and Born charges with their ground state (14 atoms, 192 k-points, 384-point k-mesh for the field's response in a reduced basis, spin-polarised): 8.4 min on 16 vCPUs (AMD EPYC).", "Together these used 2.6 vCPU-hours."]}}